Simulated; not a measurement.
{"formula": "ZrFeCoGe2", "space_group": "I-4m2", "property": "magnetocrystalline anisotropy and orbital moments", "method": {"name": "r²SCAN with spin–orbit coupling, in the projected form, by second variation, summed by tetrahedra", "program": "dft", "known_error": "On 20 ferromagnetic metals in our tests, given their measured structures and orders, it had the measured easy direction for 16 and the anisotropy constant within a factor of two for 10, but another order can reverse its sign. r²SCAN has no unique form for spins that can tilt. On 60 random magnets with small cells, in the DFT code but with smearing, older PAW data and coarser k-meshes, the spin–orbit part in its multicollinear form, which we trust less, differed from the projected form's by a median of 21%, and had the other sign for 6. In the projected form, second variation came within 10% of self-consistent runs for 56 of the 58 of those that had both."}, "notes": ["The anisotropy is for 0 K, and includes the dipolar energy. We haven't tested the orbital moments against measurements.", "The remaining notes are on the crystal's structure and ground state.", "r²SCAN puts the magnetic metals Cr, Fe and Co too low in energy beside many of their compounds, so one that has been made can seem unstable, most of all where that element is among its competing phases.", "r²SCAN can give a metal moments that are too large, or that the real one lacks, and can choose the wrong order."], "structure": {"cell": {"a": 3.764, "c": 10.661}, "sites": [["Zr", "2a", 0, 0, 0], ["Fe", "2c", 0, 0.5, 0.25], ["Co", "2d", 0, 0.5, 0.75], ["Ge", "4e", 0, 0, 0.3873]], "relaxed_in": "r²SCAN", "starting_structure": "a calculated one from the Alexandria database"}, "values": {"anisotropy_constant_MJ_per_m3": -1.46, "anisotropy_energy_meV_per_magnetic_atom": -0.34, "easy_plane_at_right_angles_to": "c", "direction_is_clear_of_the_k_point_error": true, "orbital_moments_μB": {"spins along c": {"Fe": 0.059, "Co": 0.065}, "spins along a": {"Fe": 0.073, "Co": 0.087}}}, "ground_state": {"method": "r²SCAN", "program": "dft", "energy_above_hull_meV_per_atom": 124, "magnetic_order": "antiferromagnetic"}, "notes_on_the_results": {"notes": ["In the calculated order, spins are parallel out to 3.76 Å, and opposed in all of the Co–Fe pairs at 5.33 Å and in none at 5.95 Å. The real crystal's pattern can be another.", "Spin–orbit coupling is added to the collinear state by second variation. In r²SCAN the spin moments within atomic spheres are Fe ±2.75, Co ±1.52 μB. The magnetic atoms are taken to be those of Fe and Co.", "The spins lie in the plane at right angles to c. Along c they cost 0.345 meV per magnetic atom more, so K = −1.46 MJ/m³, to within about 0.01 from the k-points and how they are summed.", "In meV per magnetic atom, the energy along a less that along c is made of −0.264 from spin–orbit coupling in second variation with smearing, −0.004 from removing the smearing and −0.077 from the dipolar fields between the atoms (without a sample's shape). Half the change in each element's spin–orbit energy is Zr −0.074, Fe −0.176, Co +0.015, Ge −0.025. That splits what two elements cause together equally between them, and would add up to the first part if second order were exact.", "Orbital moments are means over a site's atoms, projected on orthogonalised (Löwdin) atomic orbitals, in second variation, and positive where parallel to the atom's spin.", "The dipolar part is summed over the spin density of the run without spin–orbit coupling. It leaves out each atom's field on itself, taking an atom to be all the points that lie nearest to it. With touching spheres as the atoms, it would be −0.076 meV per magnetic atom, in place of −0.077.", "In its projected form, r²SCAN sees the spin density only along the direction that is being tested, so a tilt of the spins away from that direction has no exchange field.", "The finest k-mesh has 2,304 points. The directions' energies are summed on it by tetrahedra, which have no smearing but converge more slowly with the k-mesh. The density, the spin and orbital moments and the elements' shares have a Gaussian smearing of 0.1 eV. The PAW data and the cutoff, of 561 eV, are the defaults of the DFT code."]}, "run_times": {"this_property": ["r²SCAN single point (10 atoms, 288 k-points, spin-polarised): 66 s on 4 vCPUs (Intel Xeon).", "NumPy and SciPy, dipolar sum over the spin density: 8 s on 4 vCPUs (Intel Xeon).", "r²SCAN single point with force-theorem magnetic anisotropy, continued from the converged state (10 atoms, 288 k-points, 2,304-point k-mesh for the non-self-consistent bands, spin-polarised): 9.4 min on 4 vCPUs (Intel Xeon).", "Together these used 43 vCPU-minutes."]}}